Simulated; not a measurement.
{"formula": "In7AlAs8", "space_group": "F-43m", "property": "point defect", "of": {"defect": "interstitial As"}, "method": {"name": "HSE06 supercell at one k-point, with the atoms held where r²SCAN+rVV10 left them after a search in PBEsol, and corrected for its size", "program": "VASP 6.6.1, with our DFT code for the band gap and the permittivities, and pydefect 0.10.1 for the correction", "known_error": "This sort of defect wasn't checked systematically, but donors' levels deeper than 0.1 eV were 0.3 eV from measured ones on average, and anion vacancies' 0.5 eV."}, "notes": ["Charges from +3 to −3 were calculated, in a supercell of 64 atoms whose images lie 12.1 Å apart. There, at one mean-value k-point, away from Γ, VASP relaxed 23 defect structures with PBEsol, and then, with r²SCAN+rVV10, the best at each charge that the defect held. A relaxation stops, often at its first step in the second functional, once it is predicted to gain under 4 meV more in the first or 8 meV in the second, and that gain is counted. One that runs out of steps may have up to 50 meV left. The size correction (after Kumagai and Oba) uses a static permittivity of 13.7, from our DFT code's perturbation theory with r²SCAN. That functional gives this crystal a direct gap of only 0.43 eV, so the permittivity is a rough one, from a coarse k-mesh that avoids the points of high symmetry.", "Each charge's spin was chosen in PBEsol, at a k-point that splits degenerate levels, so a higher one may be the true one. Only its likeliest places were calculated, so a lower one may have been missed. Only the nearest neighbours are listed, so longer bonds may be left out."], "caution": "Some of these results are doubtful; see the notes after them.", "structure": {"cell": {"a": 12.055}, "sites": [["In", "4a", 0, 0, 0], ["In", "24g", 0.0007, 0.25, 0.25], ["Al", "4b", 0.5, 0.5, 0.5], ["As", "16e", 0.3804, 0.3804, 0.3804], ["As", "16e", 0.875, 0.875, 0.875]], "relaxed_in": "r²SCAN+rVV10", "starting_structure": "an ordered model of a disordered alloy, made by putting other elements into a structure from the Materials Project or the Crystallography Open Database and relaxing it with the learned potential PET-OMat"}, "values": {"host_band_gap_eV": 0.69, "stable_charges": [3, 2, 1, 0], "transition_levels": [{"charges": "+3/+2", "above_valence_band_eV": 0.12, "below_conduction_band_eV": 0.57}, {"charges": "+2/+1", "above_valence_band_eV": 0.15, "below_conduction_band_eV": 0.54}, {"charges": "+1/0", "above_valence_band_eV": 0.33, "below_conduction_band_eV": 0.37}]}, "ground_state": {"method": "r²SCAN+rVV10", "program": "our DFT code", "energy_above_hull_meV_per_atom": 8, "magnetic_order": "none"}, "notes_on_the_results": {"notes": ["VASP then ran HSE06 on five of the defect's structures and on the perfect cell, with the atoms held. Those are the states that were stable in r²SCAN or might become so, and the hybrid hasn't tested any other charge. The valence-band top is the perfect cell's highest level, moved by r²SCAN's step from its k-point to the true top, and the gap of 0.7 eV is HSE06's by our DFT code.", "As the Fermi level rises through the gap, the defect's charge goes from +3 to +2, then +1, then 0. (+3/+2) lies 0.12 eV above the valence-band top and 0.57 eV below the conduction-band bottom. (+2/+1) lies 0.15 eV above the valence-band top and 0.54 eV below the conduction-band bottom. (+1/0) lies 0.33 eV above the valence-band top and 0.37 eV below the conduction-band bottom. No negative state was found to be stable in the gap (though the crossing (0/−1) lies only 0.31 eV inside the conduction band).", "Counting from the valence-band top, the study from r²SCAN+rVV10's energies, in the same gap, has (+3/+2) at 0.02 eV; (+2/+1) at 0.07 eV; (+1/0) at 0.24 eV.", "At a charge of 0, with one unpaired electron and 68% of the atoms' spin on two As, it has 1 Al at 2.38 Å, 1 As at 2.45 Å and 2 In at 2.93 Å, and one As atom has moved 1.4 Å away from it. At a charge of +1, it has 3 As at 2.51 to 2.58 Å and 3 In at 2.78 to 2.86 Å. At a charge of +2, with one unpaired electron and 54% of the atoms' spin on one As, it has 4 As at 2.55 to 3.10 Å and 3 In at 2.95 to 2.98 Å. At a charge of +3, it has 4 As at 2.59 Å.", "That near the valence-band top, and at so high a charge, (+3/+2) and (+2/+1) may not lie in the gap at all, given the error of the correction for the cell's size.", "The charges +2 and +1 are stable by 0.09 eV at most, which is within this method's error, so they may not all be stable.", "The remaining notes are on the crystal's structure and ground state.", "In r²SCAN+rVV10, a gap as narrow as this crystal's is often half the real one, or less."]}, "run_times": {"this_property": ["Our DFT code, r²SCAN single point, 2 runs (16 atoms): 6 s (3×3×3 k-mesh) and 12 s (5×5×5 k-mesh) on 4 vCPUs (AMD EPYC).", "Our DFT code, r²SCAN single point with band energies (16 atoms, 4×4×4 k-mesh, bands at 32 k-points): 15 s on 16 vCPUs (AMD EPYC).", "Our DFT code, r²SCAN single point with band energies, 2 runs (16 atoms, 4×4×4 k-mesh): 10 s (bands at 2 k-points) and 15 s (bands at 4 k-points) on 4 vCPUs (AMD EPYC).", "Our DFT code, HSE06 single point (16 atoms, 4×4×4 k-mesh): 91 s on 16 vCPUs (AMD EPYC).", "Our DFT code, r²SCAN DFPT permittivity and Born charges with their ground state (16 atoms, 3×3×3 k-mesh): 1.9 min on 16 vCPUs (AMD EPYC).", "Our DFT code, r²SCAN DFPT Γ-point phonons with their ground state (16 atoms, 3×3×3 k-mesh): 11 min on 16 vCPUs (AMD EPYC).", "pydefect, finite-size charge corrections, 31 runs: 2 to 3 s each on 4 vCPUs, summing to 79 s.", "Its runs, timed or not, include those on the perfect crystal, and the semilocal search for the defect's structures."]}}